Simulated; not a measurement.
{"property": "capture of carriers at a defect's level", "host": "monoclinic HfO₂", "formula": "HfO2", "space_group": "P2_1/c", "defect": "Ca on a site of Hf next to Sn on a site of Hf", "symbol": "Ca_Hf–Sn_Hf", "level": "(-2/-3)", "series": ["Capture at the levels of Ca_Hf–Sn_Hf in monoclinic HfO₂", "Capture at the (-2/-3) level of Ca_Hf in monoclinic HfO₂, alone and with a neighbouring defect", "Capture at the (-2/-3) level of Sn_Hf in monoclinic HfO₂, alone and with a neighbouring defect"], "method": "Every value is calculated by DFT, and not measured, in our plane-wave PAW DFT code. Each is under its method's name: the screened hybrid HSE06; DD-r²SCAN, which is r²SCAN with a share of 1/ε∞ = 0.22 of unscreened exact exchange; the middle-range hybrid HISS; or plain r²SCAN, whose gap is too narrow. The cell has 144 sites, on r²SCAN's lattice, with one mean-value k-point and smooth cutoffs centred on 510 eV (HSE06 and HISS) and 540 eV (DD-r²SCAN and r²SCAN). Each charge's start came from a search of many sites, shapes and spins in r²SCAN and HSE06, on an earlier build. HSE06 relaxed those starts. To find two states that a downhill path joins, one charge's structure is then given the other charge and relaxed. Each method relaxed both states at those spins, and followed each along the line through the minima, with closed shells kept unpolarised. Lower electronic states were searched for at both minima's structures, and not at the other points. The points take a looser SCF tolerance than the default, which moved a test's energy by under 0.2 meV. Where the carrier leaves its orbital on the defect, the difference of the two curves is extended as a straight line. Levels have Kumagai and Oba's correction (Phys. Rev. B 89, 195205), and count from that method's own band edges. The ions beyond the cell are added, as a second vibration that a point charge displaces, to the relaxation energies, Huang–Rhys factors, light, barriers and cross-sections. Cross-sections follow Alkauskas, Yan and Van de Walle (Phys. Rev. B 90, 075202), on each method's anharmonic curves. All take HSE06's electron–phonon coupling with the bands within 26 meV of the edge, uncorrected for the cell's charge, and a point charge's Sommerfeld factor at HSE06's harmonic mean mass. That analysis is by our own code. There is no spin–orbit coupling, dispersion term, vibrational entropy or narrowing of the gap by vibrations.", "lab_check": {"result": "This kind missed most of the marks that were set before it was compared with measurements. Only its levels passed. The figures are HSE06's, mostly for Si, Ge and GaN, and no gate oxide or silicon nitride was checked.", "levels": "Passed in HSE06 and DD-r²SCAN, and missed in the other two. 55 of 57 were found, and missed by 0.13 eV on average (10% of the gap), and by up to 0.67. DD-r²SCAN's missed by 0.13, HISS's by 0.18 and r²SCAN's by 0.28. Differences within a host missed by 0.14 eV, which is 90% of their mean size, though those over 0.2 eV had the right sign in 93% of pairs. The only three in oxides (Ga₂O₃ and ZnO) were all about 0.4 eV too shallow (34 to 71% of their depth). HSE06's gaps of GaN and AlN are 8% too narrow, and the other hybrids' 5 to 16% too wide. Oxides' gaps may be further off.", "relaxation_energies": "Missed. 20 were too large by 0.17 eV on average (53% of the measured mean), as an offset and not a factor, and the other hybrids' were larger still. In GaN about 0.07 eV of that comes from how the measured ones are defined. Changes within a host were good to 28%, and those over 0.1 eV had the right sign in 96% of pairs. Ten phonon energies were 37% too low, largely as they leave out the ions beyond the cell.", "light": "Missed. All 16 energies were too low, by 0.45 eV on average (17%; DD-r²SCAN's missed by 12% and HISS's by 11%) and by up to 1.3 in ZnO, though changes over 0.2 eV within a host all had the right sign. Ten widths in GaN were within 11% on average, but their order was unreliable.", "cross_sections": "Missed badly. 30 of 44 got a value. The 16 that release under three times their relaxation energy were off by a median factor of 10, and by up to 10⁵. The other 14 were off by a median factor of about 6,000, and by up to 10¹⁰ or more, nearly all too low, as were all 7 at attractive centres.", "barriers": "Missed. The cross-sections' own had a value for only 11, which missed by 0.02 eV on average, or as much as their size. Of the 16 classical barriers on the curves, 8 were under 0.1 eV, and the rest were 0.12 to 2.3 eV. So a high barrier or a small cross-section here doesn't show that the real capture is slow."}, "known_error": "A random sample, of 69 levels of 25 defects, was repeated in HSE06 in a cell about twice as large, at one k-point. In gaps over 2 eV the levels moved by 0.3% of the gap on average, the relaxation energies by 1.5% of their mean and the barriers by 5% of theirs. In narrower gaps those were 1.3%, 7% and 27%, the last mostly in a few cases. Cross-sections typically moved under twofold, but at worst by over 10⁵ (in Ge). By the later, fuller set of those repeats, about one in nine distances between the minima, and one in seven Huang–Rhys factors, moved by 10% or more. Searching 26 crossings in all coordinates changed their barriers by about 20% of their mean, and lowered 5 by over 0.1 eV. In a small cell, VASP's HSE06 repeated 172 sums of the two relaxation energies to 0.3% of their mean in the wider gaps, and to 0.5% in the narrower. In one more it ended in another electronic state, and was 55% higher. A barrier that rests on an extended curve is rough. Searching 61 defects again, with three times the random moves, found a lower state at 7 of their 183 stable charges (4%).", "definitions": "Q is the mass-weighted distance along the straight line from the higher charge's minimum (x = 0) to the lower's (x = 1). A charge's relaxation energy is its energy at the other's structure above its own minimum. Its phonon energy is from the cell's curvature along Q about that minimum, and its Huang–Rhys factor counts the phonons in its relaxation. A barrier on the curves is the least classical energy at which the two states meet, with the carrier at its band's edge. Tunnelling or a crossing off the line can make a real activation energy far lower, and a repulsive centre's field adds to it. Marcus's is (released − λ)²/4λ, for the mean relaxation energy λ, where the two are within twofold. A capture is inverted if it releases more than the final charge's relaxation energy. Light's energies are vertical ones, between the level and that band's edge. They're given where they lie in the gap and both charges keep the carrier on the defect, and don't show that it glows. A width is at half height, for a Gaussian. It takes one vibration along the line for all those in the cell, and so is narrower than they would give wherever soft and stiff ones both take part. A cross-section is for direct capture by many phonons alone, into one final structure, and is the coefficient over √(3kT/m), with the density-of-states mass. It leaves out capture through excited or hydrogen-like states, other vibrations, Auger capture and light, so a real one can be far larger. The carrier is taken to be in its band, though many oxides trap holes by themselves. A host's atom between the sites, with an empty site beside it, has sometimes just swung aside by about 1 Å, with its bonds whole. A small v is a vacancy.", "notes_with_values_in_HSE06_unless_they_name_another_method": ["In this host HSE06 traps a hole with no defect, about 0.11 eV from its band's edge. So a defect binds one only by as much as its level is deeper than that.", "Some of these results are doubtful; see the notes after them."], "band_gap_eV": {"HSE06": 5.72, "DD-r²SCAN": 6.58, "HISS": 6.58, "r²SCAN": 4.59}, "level_above_valence_band_eV": {"HSE06": 5.27, "DD-r²SCAN": 5.84, "HISS": 6.07, "r²SCAN": 4.47}, "distance_between_the_minima_u½Å": {"HSE06": 2.43, "DD-r²SCAN": 2.53, "HISS": 2.62, "r²SCAN": 2.24}, "longest_move_of_an_atom_Å": {"HSE06": 0.21, "DD-r²SCAN": 0.23, "HISS": 0.24, "r²SCAN": 0.19}, "part_of_each_relaxation_energy_from_ions_beyond_the_cell_eV": 0.28, "states": [{"charge": -2, "net_spin_μB": 0, "structure_in_HSE06": "One Ca lies on a 7-fold site of Hf, with 7 O at 2.20 to 2.43 Å. One Sn lies on a 7-fold site of Hf, with 6 O at 1.96 to 2.15 Å. Those two atoms are 3.87 Å apart.", "relaxation_energy_eV": {"HSE06": 1.44, "DD-r²SCAN": 1.56, "HISS": 1.66, "r²SCAN": 1.28}, "phonon_energy_meV": {"HSE06": 45, "DD-r²SCAN": 46, "HISS": 47, "r²SCAN": 45}, "Huang_Rhys_factor": {"HSE06": 29.0, "DD-r²SCAN": 31.0, "HISS": 33.0, "r²SCAN": 26.0}}, {"charge": -3, "net_spin_μB": 1, "structure_in_HSE06": "One Ca lies on a 7-fold site of Hf, with 7 O at 2.17 to 2.41 Å. One Sn lies on a 7-fold site of Hf, with 7 O at 2.00 to 2.58 Å. Those two atoms are 3.83 Å apart.", "relaxation_is_a_rough_one_from_an_extended_curve_in": "HSE06, DD-r²SCAN, HISS and r²SCAN", "relaxation_energy_eV": {"HSE06": 1.12, "DD-r²SCAN": 1.2, "HISS": 1.3, "r²SCAN": 1.02}, "phonon_energy_meV": {"HSE06": 36, "DD-r²SCAN": 37, "HISS": 37, "r²SCAN": 35}, "Huang_Rhys_factor": {"HSE06": 26.0, "DD-r²SCAN": 28.0, "HISS": 31.0, "r²SCAN": 24.0}}], "electron_capture": {"reaction": "Ca_Hf–Sn_Hf(-2) + e⁻ → Ca_Hf–Sn_Hf(-3)", "centre": "repulsive", "energy_released_eV": {"HSE06": 0.45, "DD-r²SCAN": 0.74, "HISS": 0.51, "r²SCAN": 0.11}, "barrier_rests_on_an_extended_curve_in": "DD-r²SCAN and r²SCAN", "barrier_on_the_curves_eV": {"DD-r²SCAN": 0.06}, "Marcus's_barrier_eV": {"HSE06": 0.13, "DD-r²SCAN": 0.07, "HISS": 0.16, "r²SCAN": 0.23}, "absorbed_light_that_frees_the_carrier_eV": {"HSE06": 1.89, "DD-r²SCAN": 2.3, "HISS": 2.17, "r²SCAN": 1.4}, "direct_multiphonon_cross_section_at_300_K_cm²": {"HSE06": 1.7e-19, "DD-r²SCAN": 2.5e-18, "HISS": 6e-20, "r²SCAN": 2.8e-21}, "its_range_among_the_hybrids_in_decades": 1.6, "in_HSE06": {"coupling_eV_per_u½Å": 0.083, "coupling_taken_at": "Ca_Hf–Sn_Hf(-3)", "Sommerfeld_factor_at_300_K": 0.00016, "coefficient_at_300_K_cm³_per_s": 1.6e-12, "cross_section_cm²": {"150 K": 2.8e-21, "450 K": 1.5e-18}, "its_activation_energy_near_300_K_eV": 0.15}}, "hole_capture": {"reaction": "Ca_Hf–Sn_Hf(-3) + h⁺ → Ca_Hf–Sn_Hf(-2)", "centre": "attractive", "energy_released_eV": {"HSE06": 5.27, "DD-r²SCAN": 5.84, "HISS": 6.07, "r²SCAN": 4.47}, "barrier_on_the_curves_eV": {"HSE06": "over 2.5", "DD-r²SCAN": "over 2.5", "HISS": "over 2.5"}, "Marcus's_barrier_eV": {"HSE06": "over 2.5", "DD-r²SCAN": "over 2.5", "HISS": "over 2.5", "r²SCAN": 2.4}, "emitted_light_eV": {"HSE06": 3.83, "DD-r²SCAN": 4.28, "HISS": 4.41, "r²SCAN": 3.19}, "its_width_at_0_K_eV": {"HSE06": 0.6, "DD-r²SCAN": 0.62, "HISS": 0.64, "r²SCAN": 0.59}, "doubts_on_the_cross_section": "In HSE06 the capture releases over three times its relaxation energy, where one vibration gives far too little, and other routes usually take over. An attractive centre often captures much faster through its hydrogen-like states.", "direct_multiphonon_cross_section_at_300_K_cm²": {"HSE06": "under 1e-24", "DD-r²SCAN": "under 1e-24", "HISS": "under 1e-24", "r²SCAN": "under 1e-24"}, "in_HSE06": {"coupling_eV_per_u½Å": 0.012, "coupling_taken_at": "Ca_Hf–Sn_Hf(-3)", "Sommerfeld_factor_at_300_K": 45.0}}, "agreement_between_methods": {"the_level_lies": {"in the gap's upper half": "HSE06, DD-r²SCAN, HISS and r²SCAN"}, "the_lower_barrier_on_the_curves_is": {"the electron's": "HSE06, DD-r²SCAN, HISS and r²SCAN"}, "the_electron's_capture_is": {"not inverted": "HSE06, DD-r²SCAN, HISS and r²SCAN"}, "the_hole's_capture_is": {"inverted": "HSE06, DD-r²SCAN, HISS and r²SCAN"}, "range_of_λ_among_the_hybrids_as_percent_of_its_mean": 14}, "atoms_in_HSE06": {"orbital_that_takes_the_carrier": "By Löwdin's projections at x = 0.5 and one k-point, which can make like atoms differ, it has 44% on Sn1 (mostly s), 6% on O3 (mostly p) and 5% on O1 (mostly p), and 4% on the half of the atoms that is furthest from the defect.", "bonds_and_near_distances_that_change_most_Å_from_-2_to_-3": ["O6–Sn1 2.152 → 2.397", "O5–Sn1 2.135 → 2.376", "O3–Sn1 2.085 → 2.310", "O3–Hf4 2.328 → 2.160", "Hf1–O5 2.283 → 2.191", "O6–Hf3 2.142 → 2.080"], "columns": "atom | place at x = 0, in Å from the defect's middle | move to x = 1, in Å | moments at x = 0 and 1, in μB | Bader charges likewise", "nearest_atoms": ["Ca1 | -1.41 1.30 0.26 | -0.04 0.04 0.01 | 0.00 0.01 | 1.59 1.58", "Sn1 | 1.41 -1.30 -0.26 | -0.06 0.06 0.06 | 0.00 0.41 | 2.61 2.07", "O1 | 0.49 0.20 0.61 | -0.04 0.15 0.00 | 0.00 0.08 | -1.34 -1.35", "O2 | -0.32 -2.33 -0.49 | -0.10 0.04 0.02 | 0.00 0.05 | -1.36 -1.36", "O3 | 2.11 -2.60 1.22 | 0.05 -0.16 0.13 | 0.00 0.09 | -1.39 -1.39", "O4 | 0.68 -0.58 -2.10 | -0.01 0.02 -0.03 | 0.00 0.04 | -1.36 -1.36", "O5 | 2.99 -0.14 -1.11 | 0.12 0.12 -0.13 | 0.00 0.05 | -1.40 -1.40", "O6 | 2.51 -2.77 -1.37 | 0.11 -0.09 -0.05 | 0.00 0.06 | -1.39 -1.39", "O7 | -0.25 3.02 -0.49 | -0.02 0.03 0.02 | 0.00 0.00 | -1.35 -1.35", "O8 | -2.19 -0.20 -1.26 | -0.01 0.01 -0.01 | 0.00 0.00 | -1.40 -1.40", "O9 | -0.65 2.05 2.29 | -0.03 0.01 0.04 | 0.00 0.00 | -1.35 -1.35", "O10 | -2.64 -0.27 1.51 | 0.00 0.00 0.00 | 0.00 0.00 | -1.40 -1.40", "O11 | -3.12 2.56 1.34 | -0.01 0.01 0.00 | 0.00 0.00 | -1.41 -1.41", "O12 | -2.66 2.49 -1.45 | -0.01 0.00 0.00 | 0.00 0.00 | -1.41 -1.41", "Hf1 | 1.86 0.95 -2.77 | 0.03 0.00 -0.01 | 0.00 0.02 | 2.76 2.75", "Hf2 | 4.11 -1.65 -2.34 | -0.01 0.00 0.00 | 0.00 0.02 | 2.76 2.76", "Hf3 | 1.86 -4.24 -2.79 | 0.02 -0.01 0.01 | 0.00 0.01 | 2.76 2.75", "Hf4 | 1.00 -4.23 2.46 | 0.03 0.00 0.00 | 0.00 0.01 | 2.76 2.76"]}, "curves_in_HSE06": {"columns": "x | Q in u½Å | the cell's energy in eV above its own minimum, of Ca_Hf–Sn_Hf(-2) | of Ca_Hf–Sn_Hf(-3). Brackets mark a point that the curve leaves out, as one charge's electrons are changing their state there or before it, and a dash one that wasn't obtained.", "points": ["-1.15 | -2.80 | 2.637 | –", "-0.89 | -2.15 | 1.432 | –", "-0.61 | -1.48 | 0.628 | –", "-0.33 | -0.79 | 0.166 | (1.046)", "0.00 | 0.00 | 0.000 | (0.754)", "0.25 | 0.61 | 0.085 | 0.482", "0.50 | 1.21 | 0.320 | 0.228", "0.75 | 1.82 | 0.683 | 0.059", "1.00 | 2.43 | 1.155 | 0.000", "1.39 | 3.37 | 2.074 | 0.141", "1.80 | 4.38 | 3.261 | 0.593", "2.24 | 5.44 | 4.724 | 1.392", "2.71 | 6.58 | 6.507 | 2.594"]}, "host_crystal": {"primitive_cell_Å": ["5.1136 0.0000 -0.0068", "0.0000 5.1816 0.0000", "-0.8647 0.0000 5.2237"], "supercell_matrix": [[-1, 2, -1], [1, 2, 1], [2, -1, -1]], "nearest_image_Å": 12.4, "means_over_directions_in_r²SCAN": {"optical_permittivity": 4.55, "static_permittivity": 17.6, "mean_longitudinal_optical_phonon_meV": 83}, "masses_of_one_band_and_valley_in_HSE06": {"electron": {"density_of_states": 1.6, "harmonic_mean": 1.3}, "hole": {"density_of_states": 3.1, "harmonic_mean": 2.7}}}, "notes_on_the_results": {"notes_with_values_in_HSE06_unless_they_name_another_method": ["This Ca_Hf–Sn_Hf(-3) lies 0.03 eV above the lowest that was found at that charge. The level between the two charges' lowest states is at 5.24 eV from the valence band's edge.", "Ca_Hf–Sn_Hf(-3) is never the lowest charge (a negative U), by at least 0.29 eV: -2 and -4 are equal at 4.95 eV from the valence band's edge.", "In the search for starts this pair at -3 lay above its separated parts at every Fermi level, so there it isn't bound, and would last only while they can't move.", "When the lowest Ca_Hf–Sn_Hf(-3) was given a hole, it relaxed to a state 0.16 eV above the lowest Ca_Hf–Sn_Hf(-2)."]}, "run_times": ["HSE06 relaxation and search for lower electronic states in our DFT code, 4 runs (144 atoms): 29 to 39 s each on one H100.", "HSE06 in our DFT code: both charges' relaxations, the points of both curves, and the searches for lower electronic states (144 atoms): 204 s on one H100.", "HSE06 relaxation of the perfect supercell, and band edges in the primitive cell, in our DFT code (144 atoms): 19 s on one H200.", "HSE06 electron–phonon couplings with the band edges in our DFT code (144 atoms): 156 s on one H100.", "DD-r²SCAN in our DFT code: both charges' relaxations, the points of both curves, and the searches for lower electronic states (144 atoms): 264 s on one H100.", "DD-r²SCAN relaxation of the perfect supercell, and band edges in the primitive cell, in our DFT code (144 atoms): 17 s on one H200.", "HISS in our DFT code: both charges' relaxations, the points of both curves, and the searches for lower electronic states (144 atoms): 266 s on one H100.", "HISS relaxation of the perfect supercell, and band edges in the primitive cell, in our DFT code (144 atoms): 49 s on one H200.", "r²SCAN in our DFT code: both charges' relaxations, the points of both curves, and the searches for lower electronic states (144 atoms): 1,141 s on 32 vCPUs (Intel Xeon 6975P-C).", "r²SCAN relaxation of the perfect supercell, and band edges in the primitive cell, in our DFT code (144 atoms): 20 s on 32 vCPUs (AMD EPYC)."]}